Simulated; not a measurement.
{"formula": "ScPt2Ge", "space_group": "Cmcm", "property": "electric field gradients and quadrupole couplings", "method": {"name": "r²SCAN", "program": "dft", "known_error": "These runs use's own PAW data, which differ from the ground state's."}, "notes": ["The gradients are for atoms at rest. Vzz is the tensor's principal value of largest size. A coupling is the size of eQVzz/h, for the isotope's tabulated quadrupole moment Q (Stone, IAEA, INDC(NDS)-0833, 2021).", "Spin–orbit coupling is left out, which can move the gradients at and beside Pt. In our tests it moved some heavy elements' by next to nothing, and Bi's in Bi₂Se₃ by over half.", "We haven't compared a gradient at Pt with measurement, so the known error doesn't cover it."], "caution": "Some of these results are doubtful; see the notes after them.", "values": {"sites": {"Sc": {"Vzz_1e21_V_per_m2": 2.35, "asymmetry": 0.15, "isotope": "45Sc", "quadrupole_coupling_size_MHz": 12.5, "highest_NQR_line_MHz": 2.67}, "Pt": {"Vzz_1e21_V_per_m2": 18.7, "asymmetry": 0.64, "Vzz_axis": "along a"}, "Ge": {"Vzz_1e21_V_per_m2": -4.94, "asymmetry": 0.92, "isotope": "73Ge", "quadrupole_coupling_size_MHz": 23.4, "highest_NQR_line_MHz": 3.62}}}, "structure": {"cell": {"a": 3.649, "b": 10.269, "c": 7.103}, "sites": [["Sc", "4c", 0, 0.0389, 0.25], ["Pt", "8f", 0, 0.369, 0.0496], ["Ge", "4c", 0, 0.7596, 0.25]], "relaxed_in": "r²SCAN", "starting_structure": "a calculated one from the Open Quantum Materials Database"}, "ground_state": {"method": "r²SCAN", "program": "dft", "energy_above_hull_meV_per_atom": 0, "magnetic_order": "none"}, "notes_on_the_results": {"notes": ["By Löwdin's projections in the DFT code, Pt's d orbitals hold 9.00 electrons, and dxy + dx²−y² − (dxz + dyz)/2 − dz² is −0.06, with z along the axis of Vzz. These counts move charge from anions to cations, so they compare only between sites with like neighbours, and to about 0.03 electron. A positive imbalance makes Vzz more positive, but uneven p orbitals, which aren't counted, often outweigh it.", "The gradient at Pt is what is left of large parts that cancel.", "At Sc and Ge, a coarser mesh of k-points may change the gradient by up to a quarter, or by 0.04 × 10²¹ V/m² where it is small.", "Where the asymmetry is near 1, Vzz's sign and axis say little."]}, "run_times": {"this_property": ["r²SCAN single point with electric field gradients (8 atoms, 3,072 k-points): 1.8 min on 4 vCPUs (Intel Xeon).", "r²SCAN single point with electric field gradients on a coarser k-mesh as a check (8 atoms, 1,500 k-points): 79 s on 4 vCPUs (Intel Xeon).", "r²SCAN single point (8 atoms, 750 k-points): 39 s on 4 vCPUs (AMD EPYC).", "Together these used 15 vCPU-minutes."]}}